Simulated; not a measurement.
{"formula": "Ca6Sn2ON", "space_group": "Fm-3m", "property": "phonon-limited electrical resistivity", "method": {"name": "Harmonic phonons and their coupling to the electrons by linear response in r²SCAN, without spin–orbit coupling, and then the Boltzmann equation, whose result our own script scales to the converged plasma energy", "program": "dft", "known_error": "In our tests it gave 0.35 to 1.6 times the measured resistivities of 37 compounds, and typically 0.85 times."}, "notes": ["The mesh of phonons stands for a supercell 14 Å wide. The electrons' smearing of 0.4 eV, with which the phonons were calculated, can hide a weak charge-density wave. For the sums over the Fermi surface, the phonons and their coupling were interpolated onto a much denser mesh.", "The wire is a square one along an edge of the cubic cell, whose walls scatter every electron diffusely. Wires in other directions may differ: in our two tests on cubic metals, they gave up to 7% more in NiAl, and about twice as much in ReO₃.", "In our tests on 20 superconductors, λ in r²SCAN was typically 1.5 times the value inferred from experiment."], "values": {"resistivity_300K_microohm_cm": 36, "resistivity_rise_300K_percent_per_K": 0.37, "resistivity_77K_microohm_cm": 5.7, "resistivity_of_8nm_wire_along_best_of_three_axes_300K_microohm_cm": 59, "current_weighted_mean_free_path_300K_nm": 9.0, "drude_lifetime_300K_fs": 16, "electronic_thermal_conductivity_by_wiedemann_franz_300K_W_per_m_K": 20, "plasma_energy_eV": 2.9, "root_mean_square_fermi_speed_1e6_m_per_s": 0.4, "states_of_both_spins_at_fermi_level_per_eV_per_atom": 0.47, "electron_phonon_coupling_lambda": 0.22, "transport_electron_phonon_coupling": 0.27, "phonon_energy_below_which_half_of_the_transport_coupling_lies_meV": 16, "phonon_energy_below_which_half_of_the_resistivity_at_77K_lies_meV": 12}, "structure": {"cell": {"a": 9.696}, "sites": [["Ca", "24e", 0.2522, 0, 0], ["Sn", "8c", 0.25, 0.25, 0.25], ["O", "4a", 0, 0, 0], ["N", "4b", 0.5, 0.5, 0.5]], "relaxed_in": "r²SCAN", "starting_structure": "a calculated one from the Materials Project"}, "ground_state": {"method": "r²SCAN", "program": "dft", "energy_above_hull_meV_per_atom": 0, "magnetic_order": "none"}, "notes_on_the_results": {"notes": ["In μΩ cm, the resistivity is 1207 times the transport coupling, λ_tr, over the square of the plasma energy in eV, times 0.95 for how fully 300 K excites the phonons, and times 0.97 for the rest: the current favours the states that scatter least, and the bands change within kT of the Fermi level. The rise with temperature and the value at 77 K are by Ziman's formula, which at 77 K lay 10 to 80% above the full Boltzmann equation in our tests.", "The mean free path isn't scaled to the converged plasma energy, and its convergence with the mesh for the Fermi surface wasn't checked. With an eighth of the points on the mesh for the Fermi surface, the resistivity comes out 9% lower, and the wire's differs by 5%. That is usually mostly the coarser mesh's own error, and no error bar. The full mesh's density of states is within 3% of the converged one. The phonons' own mesh wasn't refined."]}, "run_times": {"this_property": ["r²SCAN single point, 2 runs (10 atoms): 6 s (4×4×4 k-mesh) and 9 s (432 k-points) on 4 vCPUs (Intel Xeon).", "r²SCAN relaxation (10 atoms, 6×6×6 k-mesh, 2 steps): 9 s on 4 vCPUs (Intel Xeon).", "r²SCAN DFPT electron–phonon coupling with its ground state, Boltzmann resistivity and Eliashberg equations (10 atoms, 4×4×4 k-mesh, 2×2×2 q-mesh, 12×12×12 fine k- and q-mesh): 11 min on 16 vCPUs (Intel Xeon).", "Together these used 3.1 vCPU-hours."]}}